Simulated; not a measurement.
{"formula": "SnRuSbO6", "space_group": "P4_2nm", "property": "band gap and magnetic moments under pressure", "method": {"name": "r²SCAN, from cells of slightly less and more volume with the shape and atoms relaxed, at 0 K", "program": "dft", "known_error": "In our tests of r²SCAN on nine mostly stiff crystals without moments, the gap's dE/d ln V was on average 1.0 eV from the measured one and its dE/dP 7 meV per GPa, though a soft crystal's error per GPa can be many times that, and those tests say nothing of a magnet's slopes."}, "notes": ["The slopes leave out spin–orbit coupling, which can change them.", "The remaining notes are on the crystal's structure and ground state.", "The magnetic orders were compared without spin–orbit coupling, which is strong on Ru, and can change which is lowest.", "r²SCAN can choose the wrong magnetic order, or give one to a crystal that really has none."], "caution": "The crystal's structure or ground state is in some doubt; see the notes after the results.", "structure": {"cell": {"a": 4.674, "c": 9.517}, "sites": [["Sn", "2a", 0, 0, 0], ["Ru", "2a", 0, 0, 0.3327], ["Sb", "2a", 0, 0, 0.6664], ["O", "4c", 0.1898, 0.1898, 0.5029], ["O", "4c", 0.1976, 0.1976, 0.1663], ["O", "4c", 0.1947, 0.1947, 0.8294]], "relaxed_in": "r²SCAN", "starting_structure": "a calculated one from the Alexandria database"}, "values": {"gap_slope_with_pressure_meV_per_GPa": 28.6, "gap_slope_with_log_volume_eV": -6.29, "least_direct_gap_slope_with_log_volume_eV": -6.33, "log_moment_slope_with_log_volume": 0.28, "hydrostatic_bulk_modulus_GPa": 220}, "ground_state": {"method": "r²SCAN", "program": "dft", "energy_above_hull_meV_per_atom": 19, "band_gap_eV": 0.37, "band_gap_with_spin_orbit_eV": 0.37, "magnetic_order": "antiferromagnetic", "kind_of_order_is_decided_in_this_method": false}, "notes_on_the_results": {"notes": ["With 1% less and more volume (steps of 0.01 in ln V), and the shape and atoms relaxed, in the same magnetic order, the pressure changes by +2.25 and −2.14 GPa, which is a bulk modulus of 220 GPa. Each 1% of volume changes a by 0.40% and c by 0.20%.", "The r²SCAN gap changes by +63 meV when squeezed and by −62 meV when stretched, so dE/d ln V is −6.29 eV and dE/dP is 28.6 meV per GPa.", "The least direct gap changes by +64 meV when squeezed and by −63 meV when stretched, so its dE/d ln V is −6.33 eV and its dE/dP is 28.8 meV per GPa.", "The integral of the spin density's size, which is 0.12 μB per atom, changes by −0.28% when squeezed and by +0.29% when stretched, so d ln m/d ln V is 0.28.", "The remaining notes are on the crystal's structure and ground state.", "The magnetic order is undecided, since the lowest states are too close to rank with confidence.", "The gap depends on the order: in r²SCAN and on the same k-points, another state, with a net moment of 1.0 μB per formula unit, has a gap that is 0.15 eV narrower.", "The ground state's band edges weren't searched for again with spin–orbit coupling, so its gap with that may be too wide.", "Without a U, the gap in r²SCAN of a compound with moments on an open d shell can be several times too narrow."]}, "run_times": {"this_property": ["r²SCAN relaxation in a fixed cell, 7 runs (36 atoms, 90 k-points, spin-polarised): from 51 s (1 step) to 1.9 min (4 steps) on 16 vCPUs (AMD EPYC), summing to 10 min.", "r²SCAN single point with band energies, 3 runs (36 atoms, 90 k-points, spin-polarised): from 54 s (bands at 37 k-points) to 2.3 min (bands at 81 k-points) on 16 vCPUs (AMD EPYC), summing to 5.0 min.", "Together these used 4.1 vCPU-hours."]}}